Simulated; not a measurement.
{"step": "CHCCH* → CHC* + CH*", "face": "Ir(111)", "about": "Part of a network of reactions for the thermal atomic layer deposition of Ir on itself. The slab was cut from the crystal at rev-vdW-DF2's lattice (a = 3.859 Å), and is 11.1 Å thick, with its lowest 67% of atoms held. In rev-vdW-DF2's tests of this slab with Cl, CO and an adatom, a finer k-mesh than the energies' moved an energy of adsorption by up to 0.02 eV (1.0%), a wider cell (where the site was the same) by 0.05 eV (2.3%), and more held layers by 0.06 eV (2.9%), where the percentages are of those energies' mean size.", "method": "Plane-wave PAW DFT in our DFT code. rev-vdW-DF2 made the structures and vibrations, from starts that learned potentials proposed, and r²SCAN+rVV10, optB88-vdW and RPBE are single points on those structures. optB88-vdW is close kin to rev-vdW-DF2, so their agreement shows little, and RPBE has no dispersion, so it binds large fragments too weakly. A star marks what is adsorbed. Each fragment is alone in its cell on a clean face, where a film that grows is crowded and rough. Energies are electronic, with no zero-point energy unless they say so. The slab is Ir96, with its lowest 64 atoms held, in a cell of 1.03 nm² by 27.5 Å, with a dipole correction. Its k-mesh is 2×2 shifted for structures and 3×3 shifted for energies, which are extrapolated from a Gaussian smearing of 0.2 eV. Each energy had a search for lower electronic states. rev-vdW-DF2's also tested for a magnet, and the other methods have spin only where it found one. Wavenumbers are with the slab held still, so by the reduced mass the stretch of a bond to one of its atoms is too low, by up to about half where that atom is much the lighter. Reactants and products are each at their lowest found, and apart, from runs that aren't among those timed here. Atoms count as bonded within 1.22 times the sum of their covalent radii plus 0.1 Å, and hollows of different stacking aren't told apart.", "search": "The learned potential PET-MAD began 18 scans and 40 guesses with the bonds half made, and refined the lowest, which it also tried at 24 other places. Another learned potential climbed from 32 copies of the lowest tops. DFT tried 3 of the lowest paths, and a lower one may exist. Moves between sites and conformers are taken to be faster than the step. One calculator jumped between all these structures, which is the likely cause of any warning on its trajectory's energy.", "known_errors": ["Against 15 barriers of small molecules on Ru, Rh, Ir and NiAl, derived from measurements (three are those of functionals that match molecular beams, one of them RPBE), the mean absolute error was 0.41 eV (46% of the mean size) in rev-vdW-DF2, 0.50 (55%) in r²SCAN+rVV10, 0.35 (39%) in optB88-vdW and 0.16 (18%) in RPBE. On average rev-vdW-DF2 put the 7 from the gas 0.56 eV (77%) too low, the 5 splittings on the surface 0.29 eV (31%) too low and the 3 recombinations 0.28 eV (22%) too high. In rev-vdW-DF2, 29 differences between them of over 0.2 eV (0.87 on average) were 58% off, and 86% had the right sign. So rev-vdW-DF2 missed our pass mark (0.2 eV and 25%, with differences under 50% off and 85% right in sign). RPBE met it. Trends between faces are barely tested. No measured case had a halogen, a precursor or a large ligand, or was on Mo or a silicide.", "A random 162 steps were searched again on PET-MAD alone, about three times as hard and from another seed. In rev-vdW-DF2 its top was over 0.1 eV lower (about 14% of a typical barrier) in 24, and that much higher in 11. Only 10 of the lower ones were converged saddles that lead to the products, and those were at most 0.5 eV lower.", "As a test of the program alone, VASP made r²SCAN+rVV10 single points on the same structures for 1099 steps of smaller fragments without spin. Its barriers differed from our DFT code's by a mean 0.004 eV (0.6% of their mean size), and by at most 0.03."], "outcome": "The top is a saddle that was converged on DFT's forces, with a negative curvature along its mode. DFT relaxations from its two sides gave the structures before and after it. Those could stop at 0.05 eV/Å, so either may be a shelf and no true minimum.", "top_above_the_reactants_eV": {"rev-vdW-DF2": 1.25, "r²SCAN+rVV10": 1.29, "optB88-vdW": 1.27, "RPBE": 1.27, "range": "0.04 eV, 3% of their mean size (0.04 eV without RPBE)"}, "reaction_energy_eV": {"rev-vdW-DF2": -0.1, "r²SCAN+rVV10": -0.21, "optB88-vdW": -0.06, "RPBE": -0.09, "range": "0.15 eV, 130% of their mean size (0.15 eV without RPBE)", "signs": "agree"}, "rates": {"about": "By transition-state theory, at kT/h over the highest in free energy of the top and the two sides, with no tunnelling, diffusion or count of equivalent paths. Where two fragments meet, a constant is per site, and is to be multiplied by both coverages. The adsorbate's atoms vibrate harmonically on a rigid slab, with imaginary modes and those under 50 cm⁻¹ raised to that, which understates the entropy of what is loosely bound.", "°C": [200, 300, 400], "forward": {"rev-vdW-DF2_zero_point_change_to_the_top_eV": -0.08, "rev-vdW-DF2_prefactor_over_the_top_at_300_°C_per_s": "8.3e+12", "log10_rate_constant_per_s": {"rev-vdW-DF2": [0.4, 2.6, 4.2], "r²SCAN+rVV10": [0.0, 2.3, 3.9], "optB88-vdW": [0.1, 2.4, 4.0], "RPBE": [0.1, 2.4, 4.0], "range": [0.4, 0.3, 0.3], "range_without_RPBE": [0.4, 0.3, 0.3]}}, "backward": {"rev-vdW-DF2_zero_point_change_to_the_top_eV": -0.01, "rev-vdW-DF2_prefactor_over_the_top_at_300_°C_per_s": "5.0e+12", "log10_rate_constant_per_s": {"rev-vdW-DF2": [-1.5, 1.0, 2.8], "r²SCAN+rVV10": [-3.1, -0.3, 1.6], "optB88-vdW": [-1.4, 1.1, 2.8], "RPBE": [-1.6, 0.9, 2.7], "range": [1.7, 1.4, 1.2], "range_without_RPBE": [1.7, 1.4, 1.2]}}}, "in_rev-vdW-DF2": {"apart": {"CHCCH*": "C to 2 Ir (×3)", "CH*": "C to 3 Ir", "CHC*": "C to 3 Ir; C to 2 Ir"}, "along_the_path": {"before": {"eV_against_the_top_on_the_structures_mesh": -1.15, "parting_C3–C4_Å": 1.43, "bonded": "C to 2 Ir (×3)"}, "top": {"eV_against_the_top_on_the_structures_mesh": 0.0, "parting_C3–C4_Å": 1.96, "bonded": "C to 2 Ir (×2); C to 3 Ir"}, "after": {"eV_against_the_top_on_the_structures_mesh": -1.15, "parting_C3–C4_Å": 3.04, "bonded": "C to 2 Ir; C to 3 Ir (×2)"}}, "at_the_top": {"bonds_to_the_slab_Å": {"C1–Ir(s)": [2.06, 2.19], "C3–Ir(s)": [1.97, 2.13], "C4–Ir(s)": [1.99, 2.05, 2.34]}, "own_bonds_Å": {"C1–H2": 1.09, "C1–C3": 1.41, "C4–H5": 1.1}, "bader_charge_e": -0.61, "bader_charges_e": {"C1": -0.22, "H2": 0.1, "C3": -0.24, "C4": -0.36, "H5": 0.12}, "work_function_eV": {"clean": 5.75, "with_it": 5.24}, "d_band_centre_of_the_bonded_atoms_when_clean_eV": -2.13, "largest_move_of_a_slab_atom_Å": 0.18, "wavenumbers_cm-1": "617i 235 316 375 476 515 540 616 723 762 851 1010 1184 3044 3069", "structure_Å": "C1 0.00 0.00 1.73; H2 -0.01 -0.66 2.60; C3 -0.68 1.22 1.57; C4 -2.62 0.99 1.43; H5 -2.92 0.83 2.47; Ir(s) 1.26 -0.07 0.11; Ir(s) -1.49 -0.14 0.14; Ir(s) -0.17 2.43 0.10; Ir(s) -4.24 -0.02 0.06; Ir(s) -2.93 2.40 0.07"}}, "run_times": ["a search for a fragment's poses with the learned potential PET-MAD (101 atoms): 409 s on 16 vCPUs (Intel Xeon).", "a search for a step's saddles with the learned potential PET-MAD (101 atoms): 627 s on 16 vCPUs (Intel Xeon).", "rev-vdW-DF2 search for a saddle and its ends in our DFT code, with the learned potential PET-MAD choosing the steps (101 atoms): 1,312 s on 16 vCPUs (AMD EPYC).", "rev-vdW-DF2 relaxation of a slab in our DFT code (96 atoms): 58 s on 16 vCPUs (AMD EPYC).", "rev-vdW-DF2 single point on a slab in our DFT code, with a search for lower electronic states, 3 runs (96 to 101 atoms): 30 to 1,341 s each on 16 vCPUs (AMD EPYC, Intel Xeon).", "r²SCAN+rVV10 single point on a slab in our DFT code, with a search for lower electronic states, 2 runs (96 to 101 atoms): 206 to 326 s each on 16 vCPUs (AMD EPYC, Intel Xeon).", "optB88-vdW single point on a slab in our DFT code, with a search for lower electronic states, 2 runs (96 to 101 atoms): 52 to 121 s each on 16 vCPUs (AMD EPYC, Intel Xeon).", "RPBE single point on a slab in our DFT code, with a search for lower electronic states, 2 runs (96 to 101 atoms): 39 to 121 s each on 16 vCPUs (AMD EPYC, Intel Xeon).", "searches for saddles and their ends with a learned potential, and not DFT (101 atoms): 16 s on one shared H100.", "rev-vdW-DF2 force constants of an adsorbate by finite differences in our DFT code (101 atoms): 2,199 s on 16 vCPUs (Intel Xeon)."]}